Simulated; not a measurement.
{"formula": "BaSr10Ca6", "space_group": "P-31m", "property": "Bader charges", "method": {"name": "r²SCAN, with Bader's analysis of the density", "program": "our DFT code", "known_error": "In our tests on over 100 crystals, our DFT code's and VASP's mean charges of an element differed by 0.01 e in the median, and by about 0.3 e at most, in perchlorates, where our DFT code's match a calculation with all the electrons."}, "notes": ["Sites are numbered by element in the order of the structure's list, and are given only where an element's atoms differ by 0.05 e or more.", "A Bader charge is not an oxidation state: in a salt it's usually smaller, and in an alloy it also counts how the atoms share the space.", "Our own script averages the atoms' charges, and gives any maximum of the density on a bond between two like atoms of a non-metal or metalloid to those atoms."], "caution": "Some of these results are doubtful; see the notes after them.", "structure": {"cell": {"a": 11.408, "c": 8.059}, "sites": [["Ba", "1a", 0, 0, 0], ["Sr", "2c", "1/3", "2/3", 0], ["Sr", "2d", "1/3", "2/3", 0.5], ["Sr", "6k", 0.3081, 0, 0.3382], ["Ca", "6k", 0.3556, 0, 0.8415]], "relaxed_in": "r²SCAN", "starting_structure": "a calculated one from the Alexandria database"}, "values": {"mean_charges_e": null}, "ground_state": {"method": "r²SCAN", "program": "our DFT code", "energy_above_hull_meV_per_atom": 61, "magnetic_order": "ferromagnetic", "kind_of_order_is_decided_in_this_method": false}, "notes_on_the_results": {"notes": ["A run for this analysis departs from the ground state's: a moment differs by 2.06 μB. So one of the two isn't converged, or they are in different states. For that reason its figures, which follow, don't count as the crystal's values.", "Bader charges, in e, as each element's mean: Ba +0.58, Sr +0.58 and Ca −1.07.", "Where an element's atoms differ, their charges by site are: Sr1 +0.49, Sr2 +0.61, Sr3 +0.57 to +0.67 and Ca −1.15 to −1.02.", "The atoms' regions have mean volumes, in Å³, of: Ba 51.4, Sr 42.2 and Ca 72.2.", "The remaining notes are on the crystal's structure and ground state.", "The magnetic order is undecided, since the runs disagree on how the lowest states rank. DFT often gives a metal weak moments that the real one lacks, so this one's may not be real.", "In its magnetic order, a distortion strains the crystal by up to 2.7% and shifts atoms by up to 0.07 Å, which is averaged out in the structure that is given."]}, "run_times": {"this_property": ["Our DFT code, r²SCAN single point with Bader charges, 2 runs (34 atoms, 48 k-points, spin-polarised): 28 to 60 min each on 32 vCPUs (Intel Xeon)."]}}